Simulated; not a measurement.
{"formula": "ScMgCu4Zn2", "space_group": "P4/mmm", "property": "relaxed structure and formation energy", "method": {"name": "r²SCAN", "program": "dft", "known_error": "On alloys and other crystals with few anions or none in our tests, it missed measured formation enthalpies by 0.05 eV per atom and volumes by 1.5% on average. Its competing phases and elements may have used any of our builds. Put on one zero, their energies agreed within 0.13 meV per atom in nine of ten, but about one magnetic run in fifty ended in another state."}, "notes": ["A learned potential took the relaxation's first steps, and DFT finished it. No distortion of lower symmetry was looked for, except any that an order of spins or orbitals brings, so the crystal may be unstable against one.", "The hull is built from a list of measured and predicted phases of these elements, in the same method. Most of those were relaxed by a learned potential and then loosely by DFT, which in a few left the potential's cell as it was.", "In our tests the cohesive energies of 22 transition metals missed by 0.4 eV per atom on average, and a compound carries its elements' errors in proportion.", "The states at the Fermi level are averaged over about 0.1 eV.", "A label such as Zn1 counts that element's sites, in the structure's order.", "The formation energy is relative to hcp Sc (ferromagnetic in r²SCAN, unlike the real metal; the moments lower that metal by about 40 meV per Sc atom), hcp Mg, fcc Cu and hcp Zn.", "Our list of phases has no other structure of this formula, so none was compared."], "values": {"formation_energy_eV_per_atom": -0.156, "energy_above_hull_meV_per_atom": 85, "cohesive_energy_eV_per_atom": 3.19, "band_gap_eV": 0.0, "states_at_fermi_level_per_eV_per_atom": 0.38, "unenhanced_sommerfeld_coefficient_mJ_per_K2_per_mol_of_atoms": 0.9, "density_g_per_cm3": 6.71, "volume_Å3_per_atom": 14.04, "magnetic_order": "none", "dimensions_of_bonding": 3, "is_polar": false, "nearest_neighbours_Å": {"Cu–Zn": 2.61, "Mg–Cu": 2.61, "Sc–Cu": 2.66}, "neighbours": {"Sc": "8 Cu at 2.66 Å and 6 Zn (2 at 3.03 and 4 at 3.04 Å)", "Mg": "8 Cu at 2.61 Å and 6 Zn (2 at 3.03 and 4 at 3.04 Å)", "Cu": "2 Mg at 2.61 Å, 4 Zn (2 at 2.61 and 2 at 2.66 Å), 2 Sc at 2.66 Å and 6 Cu (1 at 2.95, 4 at 3.04 and 1 at 3.12 Å)", "Zn1": "8 Cu at 2.61 Å, 2 Sc at 3.03 Å and 4 Mg at 3.04 Å", "Zn2": "8 Cu at 2.66 Å, 2 Mg at 3.03 Å and 4 Sc at 3.04 Å"}, "lowest_mixture_of_other_formulas": [{"formula": "Sc2Cu7Zn3", "space_group": "Cm", "share_of_atoms": 0.5, "formation_energy_eV_per_atom": -0.251, "structure_is_from": "our own calculations"}, {"formula": "MgCuZn", "space_group": "Imma", "share_of_atoms": 0.292, "formation_energy_eV_per_atom": -0.208, "structure_is_from": "the Materials Project"}, {"formula": "ScMgCu4", "space_group": "F-43m", "share_of_atoms": 0.167, "formation_energy_eV_per_atom": -0.226, "structure_is_by_analogy": true}, {"formula": "ScZn2", "space_group": "P6/mmm", "share_of_atoms": 0.042, "formation_energy_eV_per_atom": -0.407, "structure_is_by_analogy": true}], "energy_above_that_mixture_meV_per_atom": 85}, "structure": {"cell": {"a": 4.302, "c": 6.069}, "sites": [["Sc", "1a", 0, 0, 0], ["Mg", "1d", 0.5, 0.5, 0.5], ["Cu", "4i", 0, 0.5, 0.2574], ["Zn", "1b", 0, 0, 0.5], ["Zn", "1c", 0.5, 0.5, 0]], "relaxed_in": "r²SCAN", "before_relaxation": {"source": "a calculated one from the Open Quantum Materials Database", "space_group": "P4/mmm", "cell": {"a": 4.315, "c": 6.086}, "sites": [["Sc", "1a", 0, 0, 0], ["Mg", "1d", 0.5, 0.5, 0.5], ["Cu", "4i", 0, 0.5, 0.2582], ["Zn", "1b", 0, 0, 0.5], ["Zn", "1c", 0.5, 0.5, 0]]}}, "notes_on_the_results": {"notes": ["No lower state came from starting with parallel or opposed spins."]}, "run_times": {"relaxation_and_ground_state": ["The learned potential PET-MAD, first guess at the structure, which DFT may not use (8 atoms): 11 s on 4 vCPUs (AMD EPYC).", "r²SCAN single point, 10 runs: from 7 s (8 atoms, 256 k-points, light settings) to 35 s (16 atoms, 128 k-points, spin-polarised, light settings) on 4 vCPUs, summing to 2.8 min.", "r²SCAN relaxation (8 atoms, 360 k-points, 4 steps): 19 s on 4 vCPUs (AMD EPYC).", "r²SCAN single point with band energies (8 atoms, 392 k-points, bands at 193 k-points): 16 s on 4 vCPUs (AMD EPYC).", "Together these used 14 vCPU-minutes."]}}